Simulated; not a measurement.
{"fragment": "Co(PF3)4", "formula": "CoP4F12", "covered_by": "Si*, 9 in the cell, or 6.1 a nm²", "face": "CoSi₂(111)", "about": "Part of a network of reactions for the thermal atomic layer deposition of CoSi2 on itself. The slab was cut from the crystal at rev-vdW-DF2's lattice (a = 5.349 Å), and is 10.7 Å thick, with its lowest 50% of atoms held and Si outermost. In rev-vdW-DF2 it had the lowest surface energy of 18 endings of 9 low-index faces that aren't polar, each in its smallest cell, at chemical potentials midway between those of the film's equilibria with its two neighbouring solids. In rev-vdW-DF2's tests of this slab with Cl, CO and an adatom, a finer k-mesh than the energies' moved an energy of adsorption by up to 0.02 eV (1.6%), a wider cell (where the site was the same) by 0.01 eV (1.2%), and more held layers by 0.09 eV (7.5%), where the percentages are of those energies' mean size.", "method": "Plane-wave PAW DFT in our DFT code. rev-vdW-DF2 made the structures and vibrations, from starts that learned potentials proposed, and r²SCAN+rVV10, optB88-vdW and RPBE are single points on those structures. optB88-vdW is close kin to rev-vdW-DF2, so their agreement shows little. RPBE has no dispersion, so it binds large fragments too weakly, to the slab and to each other. A star marks what is adsorbed. Energies are electronic, with no zero-point energy unless they say so. PET-MAD ran with D3 dispersion. The slab is Co48Si96, with its lowest 72 atoms held, in a cell of 1.49 nm² by 32.5 Å, with a dipole correction. Its k-mesh is 2×2 shifted for structures and 3×3 shifted for energies, which are extrapolated from a Gaussian smearing of 0.2 eV. Each energy had a search for lower electronic states. rev-vdW-DF2's also tested for a magnet, and the other methods have spin only where it found one. In a bond or a structure the slab's atoms are marked (s) and the layer's (l), and z is from the slab's highest atom under the layer alone. Atoms count as bonded within 1.22 times the sum of their covalent radii plus 0.1 Å, and hollows of different stacking aren't told apart. Wavenumbers are with the slab held still, so by the reduced mass the stretch of a bond to one of its atoms is too low, by up to about half where that atom is much the lighter. The layer is held still too, so the stretch of a heavy atom's bond to one of its light atoms can be several times too low. The layer serves as the surface. Its atoms stay near their places in the lowest arrangement found in which all touch the slab, and none of the slab's moves by over about 1.8 Å. Each energy is taken against that layer alone. Whatever the equation names is added to the whole layer. Whether such a layer would form, or last at a process's temperature, isn't tested here.", "the_layer_alone_in_rev-vdW-DF2": {"copies_by_their_bonds": {"Si to 1 Co and 3 Si": 4, "Si to 1 Co and 2 Si": 2, "Si to 1 Si": 2, "Si to 1 Co and 1 Si": 1}, "contacts_of_bonding_length_between_copies": {"Si–Si": 10}}, "known_errors": ["Against 9 binding energies of H, O and small molecules on Ru, Rh and Ir, derived from measurements, the mean absolute error was 0.33 eV (29% of the mean size) in rev-vdW-DF2, 0.49 (43%) in r²SCAN+rVV10, 0.33 (29%) in optB88-vdW and 0.29 (25%) in RPBE. In rev-vdW-DF2, all of them were too strong. RPBE's error is mostly that of NH₃ and two alkanes, which it binds too weakly or not at all. In rev-vdW-DF2, 7 differences between them of over 0.2 eV (0.61 on average) were 25% off, and 100% had the right sign. So rev-vdW-DF2 missed our pass mark (0.2 eV and 25%, with differences under 50% off and 85% right in sign). Trends between faces are barely tested. No measured case had a halogen, a precursor or a large ligand, or was on Mo or a compound.", "In all 26 whole reactions that were checked against tabulated enthalpies (of metal halides, carbonyls and RuO₄), all four methods put the way from the gaseous precursor to the film too far uphill, by a mean 1.6 to 1.9 eV a molecule (47% to 57% of the mean size). Their spread doesn't show this error, and how it's shared among the steps is unknown.", "That check is of clean faces. Among spectators only two values were checked, water's binding among O on Ru and CO's barrier to burning among O on Rh (with 0.44 of a layer, against the measured 0.5), and the mean absolute error was 0.18 eV (20% of the mean size) in rev-vdW-DF2, 0.33 (37%) in r²SCAN+rVV10, 0.18 (21%) in optB88-vdW and 0.27 (30%) in RPBE. These are too few for a pass.", "A lower arrangement may exist. A fragment that is no step's reactant has seldom had such a start.", "Of 161 random states and tops on covered faces, a search twice as long from another seed found one lower by over 0.1 eV for 29 (18%), by 1.12 eV at most, and only a higher one for 25. It found one for 1 of the 2 that had none.", "In 14 random cases with no spin in the narrower cells, VASP's r²SCAN+rVV10 gave the saddles' heights over their two ends within 0.008 eV of this program's on average (1.0% of their mean size), and 0.04 eV at worst."], "search": "The learned potential PET-MAD relaxed 112 starts, and then 96 changes to the lowest. Another learned potential relaxed the lowest again, with more starts. DFT relaxed 4 of the proposed structures.", "reaction": "Co(solid) + 12 HF(g) + 4 PH3(g) → Co(PF3)4* + 12 H2(g)", "its_energy_eV": {"covered": {"rev-vdW-DF2": -8.92, "r²SCAN+rVV10": -9.95, "optB88-vdW": -9.57, "RPBE": -5.61, "range": "4.34 eV, 51% of their mean size (1.03 eV without RPBE)", "signs": "agree"}, "clean": {"rev-vdW-DF2": -7.63, "r²SCAN+rVV10": -8.24, "optB88-vdW": -8.43, "RPBE": -4.32}}, "rise_from_the_clean_face_eV": {"rev-vdW-DF2": -1.28, "r²SCAN+rVV10": -1.71, "optB88-vdW": -1.14, "RPBE": -1.29, "range": "0.57 eV, 42% of their mean size (0.57 eV without RPBE)", "signs": "agree"}, "in_rev-vdW-DF2": {"bonded": "Co to 1 Si", "bonded_on_the_clean_face": "Co to 1 Si", "bonds_to_the_slab_Å": {"Co1–Si(l)": [2.42]}, "own_bonds_Å": {"Co1–P3": 2.09, "F2–P3": 1.57, "P3–F4": 1.57, "P3–F5": 1.57, "Co1–P7": 2.08, "F6–P7": 1.59, "P7–F8": 1.58, "P7–F9": 1.59, "Co1–P11": 2.09, "F10–P11": 1.58, "P11–F12": 1.58, "P11–F13": 1.58, "Co1–P15": 2.09, "F14–P15": 1.59, "P15–F16": 1.58, "P15–F17": 1.58}, "bader_charge_e": -0.24, "bader_charges_e": {"Co1": -0.1, "F2": -0.78, "P3": 2.43, "F4": -0.79, "F5": -0.78, "F6": -0.79, "P7": 2.33, "F8": -0.8, "F9": -0.81, "F10": -0.79, "P11": 2.33, "F12": -0.81, "F13": -0.8, "F14": -0.79, "P15": 2.33, "F16": -0.81, "F17": -0.8}, "work_function_eV": {"the_layer_alone": 4.87, "with_it": 4.75}, "wavenumbers_cm-1": "16 20 23 33 42 44 48 53 63 69 75 79 92 100 114 176 185 187 203 211 215 217 222 225 327 338 339 348 349 352 362 364 389 393 395 491 492 493 503 786 791 799 800 805 814 818 826 838 858 863 881", "structure_Å": "Co1 0.00 0.00 4.93; F2 0.76 -0.82 7.90; P3 0.33 0.37 6.97; F4 1.43 1.41 7.38; F5 -0.85 0.92 7.84; F6 -2.00 -1.63 6.74; P7 -1.62 -1.27 5.24; F8 -3.07 -0.88 4.76; F9 -1.60 -2.76 4.70; F10 -1.00 2.88 5.71; P11 -0.46 2.00 4.51; F12 0.68 3.00 4.04; F13 -1.56 2.40 3.46; F14 2.90 -0.83 5.86; P15 1.85 -0.93 4.67; F16 2.87 -0.57 3.51; F17 1.89 -2.50 4.51; Si(l) -0.16 -0.28 2.54"}, "doubts": ["Some of these results are doubtful; see the notes after them."], "notes_on_the_results": {"doubts": ["Co(PF3)4* moves an atom of the slab or the layer by 1.33 Å, so it doesn't simply lie on the face as that was cut.", "Co(PF3)4* on the clean face moves an atom of the slab by 0.82 Å, so it doesn't simply lie on the face as that was cut."]}, "run_times": ["a search for a fragment's layers with the learned potential PET-MAD (179 atoms): 16,302 s on 16 vCPUs (Intel Xeon).", "anneals by molecular dynamics, and relaxations with a learned potential, and not DFT (153 atoms): 52 s on one shared H100.", "relaxations with a learned potential, and not DFT, 2 runs (153 to 170 atoms): 1 to 31 s each on one shared H100.", "rev-vdW-DF2 relaxation of a slab in our DFT code, 9 runs (153 to 170 atoms): 105 to 1,175 s each on 16 vCPUs (AMD EPYC, Intel Xeon).", "rev-vdW-DF2 single point on a slab in our DFT code, with a search for lower electronic states, 4 runs (153 to 170 atoms): 67 to 2,882 s each on 16 vCPUs (AMD EPYC, Intel Xeon).", "a search for a fragment's poses with the learned potential PET-MAD (170 atoms): 2,091 s on 16 vCPUs (AMD EPYC).", "r²SCAN+rVV10 single point on a slab in our DFT code, with a search for lower electronic states, 2 runs (153 to 170 atoms): 331 to 672 s each on 16 vCPUs (AMD EPYC, Intel Xeon).", "optB88-vdW single point on a slab in our DFT code, with a search for lower electronic states, 2 runs (153 to 170 atoms): 100 to 143 s each on 16 vCPUs (AMD EPYC).", "RPBE single point on a slab in our DFT code, with a search for lower electronic states, 2 runs (153 to 170 atoms): 69 to 227 s each on 16 vCPUs (AMD EPYC, Intel Xeon).", "rev-vdW-DF2 force constants of an adsorbate by finite differences in our DFT code, 3 runs (170 atoms): 839 to 2,769 s each on 16 vCPUs (AMD EPYC, Intel Xeon)."]}